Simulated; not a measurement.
{"formula": "VPO4", "space_group": "Cmcm", "property": "refractive index and optical absorption", "method": {"name": "r²SCAN+U by independent particles, moved to HSE06's gap, without excitons, local fields, phonons or spin–orbit coupling", "program": "dft", "known_error": "We have no test on magnets, and in our tests on 54 other crystals with direct gaps over 1.2 eV, it missed the refractive index measured below the gap by 3% on average."}, "notes": ["The onsets share the error of HSE06's gap. In our tests on seven magnetic oxides of Ti or V, HSE06's gap was 0.9 to 2.2 eV wider than the measured one.", "The remaining notes are on the crystal's structure and ground state.", "In our tests on oxides, the gap in r²SCAN with a U missed measured ones by 0.5 eV on average, and was about as often too wide as too narrow.", "r²SCAN+U can choose the wrong magnetic order, or give one to a crystal that really has none."], "caution": "Some of these results are doubtful; see the notes after them.", "structure": {"cell": {"a": 5.25, "b": 7.81, "c": 6.294}, "sites": [["V", "4a", 0, 0, 0], ["P", "4c", 0, 0.3505, 0.25], ["O", "8f", 0, 0.2439, 0.0482], ["O", "8g", 0.2432, 0.4659, 0.25]], "relaxed_in": "r²SCAN+U (U = 1 eV on V)", "starting_structure": "a measured one from the Crystallography Open Database"}, "values": {"refractive_index_at_long_wavelengths": 1.84, "electronic_permittivity": 3.39, "refractive_index_at_589_nm": 1.88, "refractive_index_at_589_nm_by_polarisation": {"along a": 1.78, "along b": 1.99, "along c": 1.86}, "birefringence_at_long_wavelengths": 0.178, "birefringence_at_589_nm": 0.209, "abbe_number": 28, "onset_of_direct_absorption_at_1_per_μm_eV": 3.38, "onset_above_band_gap_eV": 0.2, "onset_of_direct_absorption_at_10_per_μm_eV": 3.44, "direct_absorption_at_589_nm_per_μm": 0, "efficiency_of_an_ideal_solar_cell_0.5_μm_thick_by_direct_absorption_percent": 1.5}, "ground_state": {"method": "r²SCAN+U", "program": "dft", "energy_above_hull_meV_per_atom": 0, "magnetic_order": "antiferromagnetic"}, "notes_on_the_results": {"notes": ["Every transition is moved up by 1.68 eV, which makes the least direct gap 3.21 eV, as in HSE06. The band gap in HSE06 is 3.18 eV, and without phonons nothing is absorbed between the two.", "The transition across r²SCAN+U's least direct gap is forbidden or nearly so: its Kane energy 2|p|²/m is under 0.01 eV. No transition at that point up to 3.0 eV higher has a mean Kane energy of 1 eV.", "Some polarisation reaches 1 per μm at 3.30 eV, and at 3.46 eV all of them do, a spread of 0.16 eV. By axis, it is first reached at 3.46 eV along a, 3.30 eV along b and 3.40 eV along c.", "Up to 10 eV, the mean ε₂, smoothed, has 6 peaks, of which the lowest in energy and the most prominent are 0.82 at 3.5 eV, 2.2 at 5.5 eV, 1.9 at 7.2 eV and 3.0 at 9.5 eV.", "Sunlight (AM1.5G) offers 1.1 mA/cm² above the band gap of 3.18 eV, of which a film 500 nm thick on a mirror, with no reflection at its front, absorbs 0.6. With only the radiative loss of a perfect absorber with that gap, a film's efficiency would be 1.5%. That is as uncertain as the absorption near the edge.", "The shift exceeds the gap that it corrects, so the strength of the absorption near the edge is uncertain. Where that absorption is strong, the index is uncertain too, even at long wavelengths. In a magnet one shift for all transitions is crude, and those within an ion's own shell, which colour many such crystals, are missing."]}, "run_times": {"this_property": ["HSE06 single point with band energies (24 atoms, 36 k-points, bands at 1 k-point, spin-polarised): 2.9 min on 16 vCPUs (AMD EPYC).", "r²SCAN+U single point with independent-particle optics, 2 runs (24 atoms, 144 k-points, spin-polarised): 40 s (1 k-point for the optics, 53 empty bands) and 7.7 min (82 empty bands) on 16 vCPUs.", "Together these used 3.0 vCPU-hours."]}}